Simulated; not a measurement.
{"formula": "Ca3Mg4Sn4", "space_group": "Immm", "property": "Bader charges", "method": {"name": "r²SCAN, with Bader's analysis of the density", "program": "our DFT code", "known_error": "In our tests on over 100 crystals, our DFT code's and VASP's mean charges of an element differed by 0.01 e in the median, and by about 0.3 e at most, in perchlorates, where our DFT code's match a calculation with all the electrons."}, "notes": ["Sites are numbered by element in the order of the structure's list, and are given only where an element's atoms differ by 0.05 e or more.", "A Bader charge is not an oxidation state: in a salt it's usually smaller, and in an alloy it also counts how the atoms share the space.", "Our own script averages the atoms' charges, and gives any maximum of the density on a bond between two like atoms of a non-metal or metalloid to those atoms.", "Electrons between the atoms, as in an electride, count as an atom's unless the density has a maximum there.", "The values leave out spin–orbit coupling."], "values": {"mean_charges_e": {"Ca": 1.37, "Mg": 1.46, "Sn": -2.49}, "charges_of_unlike_sites_e": {"Ca1": 1.41, "Ca2": 1.36, "Sn1": -2.05, "Sn2": -2.93}, "mean_basin_volumes_Å3": {"Ca": 16.1, "Mg": 8.1, "Sn": 52.5}}, "structure": {"cell": {"a": 4.723, "b": 7.796, "c": 15.806}, "sites": [["Ca", "2a", 0, 0, 0], ["Ca", "4j", 0.5, 0, 0.3842], ["Mg", "8l", 0, 0.3016, 0.3277], ["Sn", "4h", 0, 0.1901, 0.5], ["Sn", "4i", 0, 0, 0.219]], "relaxed_in": "r²SCAN", "starting_structure": "a calculated one from the Alexandria database"}, "ground_state": {"method": "r²SCAN", "program": "our DFT code", "energy_above_hull_meV_per_atom": 14, "magnetic_order": "none"}, "run_times": {"this_property": ["Our DFT code, r²SCAN single point with Bader charges (11 atoms, 384 k-points): 13 s on 16 vCPUs (AMD EPYC)."]}}